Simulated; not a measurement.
{"formula": "Ho2Ti2O7", "space_group": "Fd-3m", "property": "shifts of the vibrations at Γ with pressure", "method": {"name": "harmonic modes at Γ, from force constants by perturbation theory in r²SCAN, in cells with 2% less and more volume, with the shape and atoms relaxed", "program": "Our DFT code, with our own scripts for the modes and their slopes", "known_error": "In our tests on 14 insulators without moments, half of 62 measured slopes, all under 10 cm⁻¹ per GPa, were met within 0.4, and nine in ten within 1.1."}, "notes": ["A Grüneisen parameter is −d ln ν/d ln V, and a slope is that times the frequency over the bulk modulus, both at zero pressure and 0 K.", "Under 50 cm⁻¹ neither a Grüneisen parameter nor a slope counts as a value, since a small error in the forces can change them much.", "In our tests, two codes' Grüneisen parameters differed by up to 0.15 for lines above 170 cm⁻¹, and mostly by up to 0.4 for those from 90 to 150, and none under 90 was compared. For a line near 90 cm⁻¹ that pressure softens fast, they were −5.9 and −4.4.", "Polar modes are taken at their transverse frequencies.", "Our tests of these vibrations against measurement had no crystal with a partly filled 4f shell in the core.", "The remaining notes are on the crystal's structure and ground state.", "A real form can lie above another if it is made at high pressure or temperature. DFT can also misrank two forms, as r²SCAN puts rutile above anatase, and hcp Co above bcc.", "Ho is calculated as trivalent, with its 4f electrons held in the core, so their moment and levels are left out. Its PAW file is pslibrary's, regenerated with an added f projector that was set by agreement with VASP.", "The gap in r²SCAN is usually too narrow, but the 4f levels that are left out, above all Pr's and Tb's, can really lie inside a wide gap, and make the real one narrower still."], "caution": "Some of these results are doubtful; see the notes after them.", "values": {"highest_mode_slope_cm-1_per_GPa": 4.7, "highest_mode_gruneisen_parameter": 1.24, "least_gruneisen_parameter_of_modes_from_50_cm-1": -0.02, "modes": [{"frequency_cm-1": 18, "symmetry": "T2u", "allowed_in": "neither Raman nor infrared", "gruneisen_parameter": null, "slope_cm-1_per_GPa": null, "kinetic_energy_and_motion": "Ho 90%"}, {"frequency_cm-1": 58, "symmetry": "T2u", "allowed_in": "neither Raman nor infrared", "gruneisen_parameter": 28.3, "slope_cm-1_per_GPa": 7.8, "kinetic_energy_and_motion": "Ti 90%"}, {"frequency_cm-1": 61, "symmetry": "T1u", "allowed_in": "infrared", "gruneisen_parameter": 19.1, "slope_cm-1_per_GPa": 5.5, "kinetic_energy_and_motion": "Ti 84%, Ho 16%"}, {"frequency_cm-1": 66, "symmetry": "Eu", "allowed_in": "neither Raman nor infrared", "gruneisen_parameter": 10.8, "slope_cm-1_per_GPa": 3.4, "kinetic_energy_and_motion": "Ho 96%"}, {"frequency_cm-1": 98, "symmetry": "T1u", "allowed_in": "infrared", "gruneisen_parameter": 8.9, "slope_cm-1_per_GPa": 4.2, "kinetic_energy_and_motion": "Ho 69%, O 31%"}, {"frequency_cm-1": 163, "symmetry": "T1u", "allowed_in": "infrared", "gruneisen_parameter": 3.7, "slope_cm-1_per_GPa": 2.9, "kinetic_energy_and_motion": "O 60%, Ho 35%"}, {"frequency_cm-1": 179, "symmetry": "Eu", "allowed_in": "neither Raman nor infrared", "gruneisen_parameter": 1.19, "slope_cm-1_per_GPa": 1.0, "kinetic_energy_and_motion": "O 78%, Ti 22%"}, {"frequency_cm-1": 235, "symmetry": "T1u", "allowed_in": "infrared", "gruneisen_parameter": 1.29, "slope_cm-1_per_GPa": 1.4, "kinetic_energy_and_motion": "O 88%"}, {"frequency_cm-1": 243, "symmetry": "A2u", "allowed_in": "neither Raman nor infrared", "gruneisen_parameter": 2.07, "slope_cm-1_per_GPa": 2.4, "kinetic_energy_and_motion": "Ho 82%, O 15%"}, {"frequency_cm-1": 267, "symmetry": "T1g", "allowed_in": "neither Raman nor infrared", "gruneisen_parameter": 1.62, "slope_cm-1_per_GPa": 2.1, "kinetic_energy_and_motion": "O 100%"}, {"frequency_cm-1": 299, "symmetry": "T2u", "allowed_in": "neither Raman nor infrared", "gruneisen_parameter": 1.83, "slope_cm-1_per_GPa": 2.6, "kinetic_energy_and_motion": "O 100%"}, {"frequency_cm-1": 312, "symmetry": "T2g", "allowed_in": "Raman", "gruneisen_parameter": 1.89, "slope_cm-1_per_GPa": 2.8, "kinetic_energy_and_motion": "O 100%"}, {"frequency_cm-1": 332, "symmetry": "Eg", "allowed_in": "Raman", "gruneisen_parameter": 1.92, "slope_cm-1_per_GPa": 3.0, "kinetic_energy_and_motion": "O 100%"}, {"frequency_cm-1": 364, "symmetry": "A2u", "allowed_in": "neither Raman nor infrared", "gruneisen_parameter": 2.01, "slope_cm-1_per_GPa": 3.5, "kinetic_energy_and_motion": "O 60%, Ti 23%, Ho 17%"}, {"frequency_cm-1": 368, "symmetry": "T1u", "allowed_in": "infrared", "gruneisen_parameter": 2.25, "slope_cm-1_per_GPa": 4.0, "kinetic_energy_and_motion": "Ti 64%, O 34%; stretches Ti–O"}, {"frequency_cm-1": 413, "symmetry": "A2u", "allowed_in": "neither Raman nor infrared", "gruneisen_parameter": -0.02, "slope_cm-1_per_GPa": 0.0, "kinetic_energy_and_motion": "Ti 75%, O 24%"}, {"frequency_cm-1": 439, "symmetry": "T1u", "allowed_in": "infrared", "gruneisen_parameter": 1.83, "slope_cm-1_per_GPa": 3.8, "kinetic_energy_and_motion": "O 93%"}, {"frequency_cm-1": 454, "symmetry": "T2g", "allowed_in": "Raman", "gruneisen_parameter": 1.29, "slope_cm-1_per_GPa": 2.8, "kinetic_energy_and_motion": "O 100%"}, {"frequency_cm-1": 481, "symmetry": "Eu", "allowed_in": "neither Raman nor infrared", "gruneisen_parameter": 1.32, "slope_cm-1_per_GPa": 3.0, "kinetic_energy_and_motion": "Ti 76%, O 20%; stretches Ti–O"}, {"frequency_cm-1": 512, "symmetry": "A1g", "allowed_in": "Raman", "gruneisen_parameter": 1.08, "slope_cm-1_per_GPa": 2.6, "kinetic_energy_and_motion": "O 100%"}, {"frequency_cm-1": 544, "symmetry": "T1u", "allowed_in": "infrared", "gruneisen_parameter": 1.15, "slope_cm-1_per_GPa": 3.0, "kinetic_energy_and_motion": "O 72%, Ti 26%; stretches Ti–O"}, {"frequency_cm-1": 554, "symmetry": "T1g", "allowed_in": "neither Raman nor infrared", "gruneisen_parameter": 1.93, "slope_cm-1_per_GPa": 5.1, "kinetic_energy_and_motion": "O 100%; stretches Ti–O"}, {"frequency_cm-1": 586, "symmetry": "T2g", "allowed_in": "Raman", "gruneisen_parameter": 1.27, "slope_cm-1_per_GPa": 3.5, "kinetic_energy_and_motion": "O 100%"}, {"frequency_cm-1": 593, "symmetry": "T2u", "allowed_in": "neither Raman nor infrared", "gruneisen_parameter": 1.74, "slope_cm-1_per_GPa": 4.9, "kinetic_energy_and_motion": "O 100%; stretches Ti–O"}, {"frequency_cm-1": 792, "symmetry": "T2g", "allowed_in": "Raman", "gruneisen_parameter": 1.24, "slope_cm-1_per_GPa": 4.7, "kinetic_energy_and_motion": "O 100%; stretches Ti–O"}], "bulk_modulus_GPa": 210}, "measured": ["Measured: bulk modulus 213 GPa (high-pressure X-ray diffraction).", "Measured: bulk modulus 193.5 GPa (single crystal, resonant ultrasound spectroscopy)."], "structure": {"origin_choice": 2, "cell": {"a": 10.054}, "sites": [["Ho", "16c", 0, 0, 0], ["Ti", "16d", 0.5, 0.5, 0.5], ["O", "8a", 0.125, 0.125, 0.125], ["O", "48f", 0.4192, 0.125, 0.125]], "relaxed_in": "r²SCAN", "starting_structure": "a calculated one from the Materials Project"}, "ground_state": {"method": "r²SCAN", "program": "our DFT code", "energy_above_hull_meV_per_atom": 14, "magnetic_order_without_4f_moments": "none"}, "notes_on_the_results": {"notes": ["The lines at 18 and 58 cm⁻¹ would turn imaginary within the range of volume, so their slopes hold only close to the relaxed crystal.", "The lowest frequency is too near zero to tell whether the crystal would distort, since for such a vibration a real one under 20 cm⁻¹ can't be told from an imaginary one.", "A separate calculation of its harmonic spectrum, by frozen waves, found no imaginary mode at its own wavevectors.", "The remaining notes are on the crystal's structure and ground state.", "The crystal lies 14 meV per atom above another structure of this formula, one from the Materials Project in space group P2_1."]}, "run_times": {"this_property": ["Our DFT code, r²SCAN relaxation in a fixed cell, 3 runs (22 atoms, 6×6×6 k-mesh): from 8 s (2 steps) to 17 s (3 steps) on 16 vCPUs (AMD EPYC), summing to 40 s.", "Our DFT code, r²SCAN DFPT Γ-point phonons with their ground state, 3 runs (22 atoms, 4×4×4 k-mesh): 4.5 to 7.3 min each on 16 vCPUs (Intel Xeon), summing to 17 min.", "Together these used 4.8 vCPU-hours."]}}